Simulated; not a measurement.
{"formula": "Ca2ScTaO6", "space_group": "P2_1/c", "property": "Raman spectrum", "method": {"name": "harmonic modes at Γ, from force constants, Born charges and Raman tensors by perturbation theory in r²SCAN, with Placzek's formula for a powder's areas at 532 nm and 300 K, off resonance", "program": "The DFT code, with our own scripts for the modes, their symmetries and their areas", "known_error": "In our tests on 40 insulators, half of 110 measured Raman lines were met within 1.4%, and nine in ten within 7%; the line of largest area was the one that is measured strongest in 8 of 10 crystals (whose spectra we took from memory), and no efficiency was set against a measured one."}, "notes": ["Strongest means of largest area. Widths aren't calculated, and a narrow line may stand taller.", "Only a few kinds of bond are examined in naming a mode's motion, so it may also stretch others.", "The values leave out spin–orbit coupling.", "The remaining notes are on the crystal's structure and ground state.", "In a wide-gap oxide of Ti, V, Nb, Ta, Mo or W, the gap in r²SCAN is typically 0 to 15% below the measured edge of absorption, by our tests."], "caution": "Some of these results are doubtful; see the notes after them.", "structure": {"cell": {"a": 5.487, "b": 5.655, "c": 9.586, "beta": 124.97}, "sites": [["Ca", "4e", 0.2612, 0.0507, 0.7486], ["Sc", "2a", 0, 0, 0], ["Ta", "2d", 0.5, 0, 0.5], ["O", "4e", 0.1598, 0.0337, 0.2573], ["O", "4e", 0.2576, 0.6964, 0.0492], ["O", "4e", 0.3601, 0.2108, 0.0536]], "relaxed_in": "r²SCAN", "starting_structure": "a calculated one from the Materials Project"}, "values": {"lines_allowed_by_symmetry": 24, "strongest_line_cm-1": 454, "strongest_line_percent_of_area": 16, "strongest_line_efficiency_1e-9_per_cm_per_sr": 49, "total_efficiency_1e-9_per_cm_per_sr": 310, "lines": [{"frequency_cm-1": 147, "symmetry": "Ag", "area_percent_of_strongest": 9, "kinetic_energy_and_motion": "O 74%, Ca 26%"}, {"frequency_cm-1": 176, "symmetry": "Ag", "area_percent_of_strongest": 15, "kinetic_energy_and_motion": "Ca 80%, O 20%"}, {"frequency_cm-1": 182, "symmetry": "Bg", "area_percent_of_strongest": 4, "kinetic_energy_and_motion": "Ca 51%, O 49%"}, {"frequency_cm-1": 183, "symmetry": "Ag", "area_percent_of_strongest": 3, "kinetic_energy_and_motion": "Ca 94%"}, {"frequency_cm-1": 197, "symmetry": "Bg", "area_percent_of_strongest": 3, "kinetic_energy_and_motion": "Ca 53%, O 47%"}, {"frequency_cm-1": 212, "symmetry": "Bg", "area_percent_of_strongest": 53, "kinetic_energy_and_motion": "O 65%, Ca 35%"}, {"frequency_cm-1": 225, "symmetry": "Bg", "area_percent_of_strongest": 8, "kinetic_energy_and_motion": "Ca 58%, O 42%"}, {"frequency_cm-1": 242, "symmetry": "Bg", "area_percent_of_strongest": 14, "kinetic_energy_and_motion": "Ca 77%, O 23%"}, {"frequency_cm-1": 261, "symmetry": "Ag", "area_percent_of_strongest": 63, "kinetic_energy_and_motion": "Ca 75%, O 25%"}, {"frequency_cm-1": 281, "symmetry": "Ag", "area_percent_of_strongest": 23, "kinetic_energy_and_motion": "O 89%"}, {"frequency_cm-1": 326, "symmetry": "Ag", "area_percent_of_strongest": 16, "kinetic_energy_and_motion": "O 90%"}, {"frequency_cm-1": 327, "symmetry": "Bg", "area_percent_of_strongest": 3, "kinetic_energy_and_motion": "O 83%, Ca 17%"}, {"frequency_cm-1": 371, "symmetry": "Ag", "area_percent_of_strongest": 30, "kinetic_energy_and_motion": "O 97%"}, {"frequency_cm-1": 397, "symmetry": "Bg", "area_percent_of_strongest": 8, "kinetic_energy_and_motion": "O 94%"}, {"frequency_cm-1": 446, "symmetry": "Bg", "area_percent_of_strongest": 33, "kinetic_energy_and_motion": "O 99%"}, {"frequency_cm-1": 448, "symmetry": "Ag", "area_percent_of_strongest": 41, "kinetic_energy_and_motion": "O 100%"}, {"frequency_cm-1": 454, "symmetry": "Ag", "area_percent_of_strongest": 100, "kinetic_energy_and_motion": "O 100%"}, {"frequency_cm-1": 481, "symmetry": "Bg", "area_percent_of_strongest": 31, "kinetic_energy_and_motion": "O 100%"}, {"frequency_cm-1": 574, "symmetry": "Ag", "area_percent_of_strongest": 27, "kinetic_energy_and_motion": "O 100%; stretches Ta–O and Sc–O"}, {"frequency_cm-1": 578, "symmetry": "Bg", "area_percent_of_strongest": 24, "kinetic_energy_and_motion": "O 100%; stretches Ta–O and Sc–O"}, {"frequency_cm-1": 583, "symmetry": "Ag", "area_percent_of_strongest": 32, "kinetic_energy_and_motion": "O 100%; stretches Ta–O and Sc–O"}, {"frequency_cm-1": 733, "symmetry": "Bg", "area_percent_of_strongest": "<1", "kinetic_energy_and_motion": "O 98%; stretches Ta–O and Sc–O"}, {"frequency_cm-1": 797, "symmetry": "Bg", "area_percent_of_strongest": "<1", "kinetic_energy_and_motion": "O 100%; stretches Ta–O and Sc–O"}, {"frequency_cm-1": 812, "symmetry": "Ag", "area_percent_of_strongest": 91, "kinetic_energy_and_motion": "O 100%; stretches Ta–O and Sc–O"}], "optical_modes_by_where_symmetry_allows_them": {"Raman": "12Ag + 12Bg", "infrared": "17Au + 16Bu"}, "mean_electronic_permittivity": 4.3}, "ground_state": {"method": "r²SCAN", "program": "dft", "energy_above_hull_meV_per_atom": 0, "magnetic_order": "none"}, "notes_on_the_results": {"notes": ["The line at 812 cm⁻¹ is 91% as strong as the strongest, so a small error could make them change places.", "In the vibration at 454 cm⁻¹, with the largest move of an atom taken as 0.1 Å, the first-order changes of length include −0.01 to +0.02 Å for Ta–O (1.99 Å long), −0.04 to +0.03 Å for Sc–O (2.10 Å long) and −0.08 to +0.09 Å for Ca–O (2.33 to 2.76 Å long, and changing most at 2.33).", "For the three strongest lines, the sites with at least 15% of the kinetic energy are: O1 (47%), O2 (37%) and O3 (17%) in the Ag line at 454 cm⁻¹; O2 (35%), O1 (33%) and O3 (32%) in the Ag line at 812 cm⁻¹; Ca (75%) in the Ag line at 261 cm⁻¹. An element's sites are numbered in the structure's order.", "A separate calculation of its harmonic spectrum, by frozen waves, found no imaginary mode at its own wavevectors."]}, "run_times": {"this_property": ["r²SCAN DFPT Γ-point phonons, permittivity and Born charges with their ground state (20 atoms, 36 k-points, further k-points of its own for the field's response): 1.7 min on 16 vCPUs (Intel Xeon).", "r²SCAN DFPT Raman tensors and χ⁽²⁾ with their ground state (20 atoms, 18 k-points, 75-point k-mesh for the density and further k-points of its own for the field's response): 95 s on 16 vCPUs (Intel Xeon).", "Together these used 52 vCPU-minutes."]}}